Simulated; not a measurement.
{"material": "P4₂/mnm RuO₂(110) on P4₂/mnm IrO₂(110)", "family": "joints between two conductors", "design": {"substrate": "IrO2", "film": "RuO2", "fit": 1}, "method": "One abrupt interface between two stoichiometric slabs in vacuum, at 0 K, with the film strained to the substrate. Indices are on the axes of each space group's standard setting. Each crystal was relaxed beforehand in r²SCAN+rVV10 in VASP. The learned potential PET-MAD ranked its faces and endings, and with D3 chose the arrangement, and but for magnetic metals and some other magnets set the film's thinning and inner displacements and each slab's far face, which DFT holds as they are. r²SCAN+rVV10 in our DFT code (PAW, 480 eV, dipole correction) relaxed up to 6 Å on each side of the interface, and the same atoms of each slab alone, for up to three pairs of endings. The values are those of the pair with the highest work of separation less the cost of its two cuts, which is the potential's less what the bare slabs gain in DFT.", "check_against_measurements": {"summary": "The works were compared with published values for 30 pairs. The 6 pairs of solid elements, whose values rest on estimated surface energies, were 0.27 J/m² off (root mean square), but the 24 of a metal on a carbide, nitride or boride, mostly measured as liquid drops and then raised by 28% (the median by which the solid metals' calculated surface energies exceed their liquids' measured surface tensions), were 1.3 J/m² too high on average, and their differences hardly beat predicting none (1.15 against 1.26 J/m²). The work functions of 41 faces, nearly all of elements, were 0.31 eV off, and 0.11 eV too low on average. Works between other compounds, and the distance, are unchecked. About a fifth of the library was added after this comparison: most of its magnets, ordered alloys and semimetals, every crystal of over 24 atoms, and those with Pr, Nd or a noble gas.", "properties": {"work of separation": {"bar": "missed, with an error in a change of 1.18 J/m², against a bar of 0.45 and 1.44 for predicting no change", "least_change_taken_as_resolved": "1.45 J/m²"}, "contact potential": {"bar": "missed, with an error in a change of 0.41 eV, against a bar of 0.30 and 0.82 for predicting no change", "least_change_taken_as_resolved": "0.45 eV"}}}, "warnings": ["Nothing tests how far the two crystals would react in time, or whether this interface could be grown. Other faces, endings or oxygen contents can give very different values."], "substrate": {"formula": "IrO2", "space_group": "P4_2/mnm", "lattice_lengths_A": [4.47, 4.47, 3.159], "face": "(110)", "cells_in_the_ending": 1, "outer_planes_before_relaxing": "O, Ir₂O₂ at 1.2 Å, O at 2.4 Å", "on_the_relaxed_bare_face": "each element's outermost atom lies at a depth of 0.0 Å for O and 1.2 Å for Ir", "bare_work_function_eV": 6.03}, "film": {"formula": "RuO2", "space_group": "P4_2/mnm", "lattice_lengths_A": [4.469, 4.469, 3.11], "face": "(110)", "cells_in_the_ending": 1, "outer_planes_before_relaxing": "O, Ru₂O₂ at 1.2 Å, O at 2.5 Å", "on_the_relaxed_bare_face": "each element's outermost atom lies at a depth of 0.0 Å for O and 1.1 Å for Ru", "note": "The lattice lengths are the unstrained crystal's, and the bare levels the strained film's.", "bare_work_function_eV": 5.47}, "fit": "1 cell of RuO₂(110) on 1 of IrO₂(110), with [001] along [001], in 20.0 Å² and 48 atoms; the film is strained by +1.6% and +0.0% in the plane and −0.4% along its normal", "values": {"work_of_separation_J_per_m2": 3.81, "shortest_distance_across_A": 1.93, "contact_potential_eV": -0.56}, "standard_errors": {}, "definitions": {"work_of_separation_J_per_m2": "The energy to part the interface into two relaxed slabs, with the film still strained.", "shortest_distance_across_A": "The shortest distance between an atom of the substrate and one of the film.", "contact_potential_eV": "The film's work function less the substrate's, on the bare faces that join."}, "search": ["the learned potential PET-MAD, with D3's dispersion, relaxed 32 placings, and has a work of separation of 3.61 J/m² for this one", "IrO₂ ends, before relaxing and in one cell of its face, in O, Ir₂O₂ at 1.2 Å, O at 2.4 Å", "RuO₂ ends, before relaxing and in one cell of its face, in O, Ru₂O₂ at 1.2 Å, O at 2.5 Å"], "other_endings": [], "bonding": "shortest distance across 1.93 Å (O–Ir, the film's atom first); contacts within 1.17 times their covalent radii and 0.7 Å of both atoms' shortest: O–Ir 5.0 per nm² at 1.93 Å, Ru–O 5.0 per nm² at 1.96 Å", "structure": {"cell_A": [[3.159, 0.0, 0.0], [0.0, 6.322, 0.0], [0.0, 0.0, 38.4]], "symbols": "O Ir Ir O O O O Ir Ir O O O O Ir Ir O O O O Ir Ir O O O O Ru Ru O O O O Ru Ru O O O O Ru Ru O O O O Ru Ru O O O", "substrate_atoms": 24, "positions_from_the_learned_potential_A": [[3.16, 0.02, 6.98], [3.16, 3.18, 8.22], [1.58, 0.02, 8.13], [1.58, 1.98, 8.1], [1.58, 4.38, 8.09], [3.16, 0.01, 9.38], [3.16, 3.14, 10.13], [0.0, 6.32, 11.33], [1.58, 3.16, 11.33], [1.58, 5.11, 11.32], [1.58, 1.21, 11.33], [0.0, 3.16, 12.55], [0.0, 0.0, 13.3], [0.0, 3.16, 14.51], [1.58, 6.32, 14.51], [1.58, 1.95, 14.51], [1.58, 4.37, 14.5], [0.0, 6.32, 15.73], [0.0, 3.16, 16.46], [0.0, 6.32, 17.68], [1.58, 3.16, 17.68], [1.58, 5.11, 17.68], [1.58, 1.21, 17.68], [0.0, 3.16, 18.89], [3.16, 3.16, 31.42], [0.0, 6.32, 30.17], [1.58, 3.16, 30.34], [1.58, 1.19, 30.31], [1.58, 5.12, 30.31], [0.0, 3.15, 29.06], [0.0, 6.31, 28.3], [0.0, 3.16, 27.13], [1.58, 6.32, 27.1], [1.58, 4.37, 27.11], [1.58, 1.94, 27.11], [0.0, 6.31, 25.9], [0.0, 3.15, 25.18], [0.0, 6.32, 23.96], [1.58, 3.15, 23.98], [1.58, 1.21, 23.97], [1.58, 5.1, 23.97], [0.0, 3.15, 22.77], [0.0, 6.31, 22.03], [0.0, 3.16, 20.84], [1.58, 6.32, 20.83], [1.58, 4.37, 20.84], [1.58, 1.94, 20.84], [0.0, 6.32, 19.62]], "relaxed_positions_A": [[3.16, 0.02, 6.98], [3.16, 3.18, 8.22], [1.58, 0.02, 8.13], [1.58, 1.98, 8.1], [1.58, 4.38, 8.09], [3.16, 0.01, 9.38], [3.16, 3.14, 10.13], [0.0, 6.32, 11.33], [1.58, 3.16, 11.33], [1.58, 5.11, 11.32], [1.58, 1.21, 11.33], [0.0, 3.16, 12.55], [0.0, 0.0, 13.3], [-0.0, 3.16, 14.51], [1.58, 6.32, 14.5], [1.58, 1.95, 14.5], [1.58, 4.37, 14.5], [0.0, 6.32, 15.71], [0.0, 3.16, 16.45], [0.0, 6.32, 17.68], [1.58, 3.16, 17.66], [1.58, 5.11, 17.66], [1.58, 1.21, 17.66], [0.0, 3.16, 18.88], [3.16, 3.16, 31.4], [0.0, 6.32, 30.15], [1.58, 3.16, 30.32], [1.58, 1.19, 30.29], [1.58, 5.13, 30.3], [0.0, 3.16, 29.04], [-0.0, 6.32, 28.29], [0.0, 3.16, 27.11], [1.58, 6.32, 27.08], [1.58, 4.37, 27.1], [1.58, 1.94, 27.1], [0.0, 6.32, 25.88], [0.0, 3.16, 25.16], [0.0, 6.32, 23.95], [1.58, 3.16, 23.95], [1.58, 1.22, 23.95], [1.58, 5.09, 23.95], [0.0, 3.16, 22.74], [0.0, 6.32, 22.02], [0.0, 3.16, 20.83], [1.58, 6.32, 20.81], [1.58, 4.38, 20.82], [1.58, 1.93, 20.82], [0.0, 6.32, 19.6]], "largest_force_eV_per_A": 0.033}, "run_times": ["structure search with the learned potential PET-MAD and D3 (48 atoms): 127 s on 16 vCPUs (AMD EPYC).", "r²SCAN+rVV10 relaxation of a slab in our DFT code, 3 runs (24 to 48 atoms): 34 to 105 s each on 16 vCPUs (AMD EPYC, Intel Xeon).", "r²SCAN+rVV10 single point of a slab in our DFT code, 3 runs (24 to 48 atoms): 15 to 52 s each on 16 vCPUs (AMD EPYC, Intel Xeon)."]}